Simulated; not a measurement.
{"formula": "BaCu4Sb2", "space_group": "R-3m", "property": "band gap", "method": {"name": "HSE06, without phonons or spin–orbit coupling, but for the values that name the coupling", "program": "dft", "known_error": "In our tests HSE06 closed several narrow gaps, of up to 0.3 eV, and an optical one of 0.75 eV. A zero can also be false where the real crystal has a lower symmetry."}, "structure": {"cell": {"a": 4.368, "c": 26.094}, "sites": [["Ba", "3a", 0, 0, 0], ["Cu", "6c", 0, 0, 0.1414], ["Cu", "6c", 0, 0, 0.45], ["Sb", "6c", 0, 0, 0.2424]], "relaxed_in": "r²SCAN", "starting_structure": "a calculated one from the Alexandria database"}, "values": {"band_gap_eV": 0.0, "band_gap_with_spin_orbit_eV": 0.0}, "ground_state": {"method": "r²SCAN", "program": "dft", "energy_above_hull_meV_per_atom": 88, "band_gap_eV": 0.0, "band_gap_with_spin_orbit_eV": 0.0, "magnetic_order": "none"}, "notes_on_the_results": {"notes": ["When HSE06 is made self-consistent with spin–orbit coupling, there is still no gap."]}, "run_times": {"this_property": ["HSE06 single point with band energies (7 atoms, 100 k-points, bands at 3 k-points): 23 s on 16 vCPUs (Intel Xeon).", "r²SCAN+SOC single point with band energies (7 atoms, 242 k-points, with a search for the band edges over many further k-points): 17 s on 16 vCPUs (Intel Xeon).", "HSE06+SOC single point with band energies (7 atoms, 100 k-points, bands at 1 k-point): 2.8 min on 16 vCPUs (Intel Xeon).", "Together these used 55 vCPU-minutes."]}}